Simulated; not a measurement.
{"formula": "Mg3Au13", "space_group": "P4mm", "property": "Bader charges", "method": {"name": "r²SCAN, with Bader's analysis of the density", "program": "our DFT code", "known_error": "In our tests on over 100 crystals, our DFT code's and VASP's mean charges of an element differed by 0.01 e in the median, and by about 0.3 e at most, in perchlorates, where our DFT code's match a calculation with all the electrons."}, "notes": ["Sites are numbered by element in the order of the structure's list, and are given only where an element's atoms differ by 0.05 e or more.", "A Bader charge is not an oxidation state: in a salt it's usually smaller, and in an alloy it also counts how the atoms share the space.", "Our own script averages the atoms' charges, and gives any maximum of the density on a bond between two like atoms of a non-metal or metalloid to those atoms.", "Electrons between the atoms, as in an electride, count as an atom's unless the density has a maximum there.", "The values leave out spin–orbit coupling."], "structure": {"cell": {"a": 4.093, "c": 16.555}, "sites": [["Mg", "1a", 0, 0, 0], ["Mg", "1a", 0, 0, 0.2537], ["Mg", "1b", 0.5, 0.5, 0.4996], ["Au", "1a", 0, 0, 0.5007], ["Au", "1a", 0, 0, 0.7481], ["Au", "1b", 0.5, 0.5, 0.0029], ["Au", "1b", 0.5, 0.5, 0.2487], ["Au", "1b", 0.5, 0.5, 0.7544], ["Au", "2c", 0.5, 0, 0.1261], ["Au", "2c", 0.5, 0, 0.3755], ["Au", "2c", 0.5, 0, 0.6229], ["Au", "2c", 0.5, 0, 0.8795]], "relaxed_in": "r²SCAN", "starting_structure": "a calculated one from the Materials Project"}, "values": {"mean_charges_e": {"Mg": 1.65, "Au": -0.38}, "charges_of_unlike_sites_e": {"Au1": -0.51, "Au2": -0.04, "Au3": -0.51, "Au4": -0.56, "Au5": -0.04, "Au6": -0.52, "Au7": -0.56, "Au8": -0.28, "Au9": -0.29}, "mean_basin_volumes_Å3": {"Mg": 5.6, "Au": 20.0}}, "ground_state": {"method": "r²SCAN", "program": "our DFT code", "energy_above_hull_meV_per_atom": 6, "magnetic_order": "none"}, "run_times": {"this_property": ["Our DFT code, r²SCAN single point with Bader charges (16 atoms, 324 k-points): 54 s on 4 vCPUs (AMD EPYC)."]}}